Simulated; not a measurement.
{"formula": "YRuCu", "space_group": "Cmcm", "property": "relaxed structure and formation energy", "method": {"name": "r²SCAN", "program": "dft", "known_error": "On alloys and other crystals with few anions or none in our tests, it missed measured formation enthalpies by 0.05 eV per atom and volumes by 1.5% on average. Its competing phases and elements may have used any of our builds. Put on one zero, their energies agreed within 0.13 meV per atom in nine of ten, but about one magnetic run in fifty ended in another state."}, "notes": ["A learned potential took the relaxation's first steps, and DFT finished it. No distortion of lower symmetry was looked for, except any that an order of spins or orbitals brings, so the crystal may be unstable against one.", "The hull is built from a list of measured and predicted phases of these elements, in the same method. Most of those were relaxed by a learned potential and then loosely by DFT, which in a few left the potential's cell as it was.", "In our tests the cohesive energies of 22 transition metals missed by 0.4 eV per atom on average, and a compound carries its elements' errors in proportion.", "The states at the Fermi level are averaged over about 0.1 eV.", "The formation energy is relative to hcp Y (ferromagnetic in r²SCAN, unlike the real metal; the moments lower that metal by about 40 meV per Y atom), hcp Ru and fcc Cu."], "structure": {"cell": {"a": 4.338, "b": 9.512, "c": 5.125}, "sites": [["Y", "4c", 0, 0.2918, 0.25], ["Ru", "4a", 0, 0, 0], ["Cu", "4c", 0, 0.5753, 0.25]], "relaxed_in": "r²SCAN", "before_relaxation": {"source": "a calculated one from the Alexandria database", "space_group": "Cmcm", "cell": {"a": 4.346, "b": 9.542, "c": 5.215}, "sites": [["Y", "4c", 0, 0.2925, 0.25], ["Ru", "4a", 0, 0, 0], ["Cu", "4c", 0, 0.5785, 0.25]]}}, "values": {"formation_energy_eV_per_atom": -0.215, "energy_above_hull_meV_per_atom": 69, "cohesive_energy_eV_per_atom": 4.99, "band_gap_eV": 0.0, "states_at_fermi_level_per_eV_per_atom": 0.63, "unenhanced_sommerfeld_coefficient_mJ_per_K2_per_mol_of_atoms": 1.5, "density_g_per_cm3": 7.96, "volume_Å3_per_atom": 17.62, "magnetic_order": "none", "dimensions_of_bonding": 3, "is_polar": false, "nearest_neighbours_Å": {"Ru–Ru": 2.56, "Ru–Cu": 2.62, "Y–Cu": 2.7}, "neighbours": {"Y": "5 Cu (1 at 2.70, 2 at 2.86 and 2 at 2.99 Å), 6 Ru (2 at 3.06 and 4 at 3.20 Å) and 4 Y at 3.45 Å", "Ru": "2 Ru at 2.56 Å, 4 Cu at 2.62 Å and 6 Y (2 at 3.06 and 4 at 3.20 Å)", "Cu": "4 Ru at 2.62 Å, 5 Y (1 at 2.70, 2 at 2.86 and 2 at 2.99 Å) and 2 Cu at 2.94 Å"}, "lowest_mixture_of_other_formulas": [{"formula": "YCu2", "space_group": "Imma", "share_of_atoms": 0.5, "formation_energy_eV_per_atom": -0.244, "structure_is_from": "the Materials Project"}, {"formula": "YRu2", "space_group": "P6_3/mmc", "share_of_atoms": 0.5, "formation_energy_eV_per_atom": -0.314, "structure_is_from": "the Materials Project"}], "energy_above_that_mixture_meV_per_atom": 64}, "notes_on_the_results": {"notes": ["The crystal lies 69 meV per atom above another structure of this formula, one from Alexandria in space group Imma. That structure has a formation energy of −0.285 eV per atom and 17.0 Å³ per atom, and is listed with 6 atoms in its primitive cell. On its own mesh of k-points, that structure's gap is zero in r²SCAN.", "No lower state came from starting with parallel or opposed spins."]}, "run_times": {"relaxation_and_ground_state": ["The learned potential PET-MAD, first guess at the structure, which DFT may not use (6 atoms): 9 s on 4 vCPUs (Intel Xeon).", "r²SCAN single point, 10 runs: from 9 s (6 atoms, 320 k-points, light settings) to 62 s (12 atoms, 160 k-points, spin-polarised, light settings) on 4 vCPUs (Intel Xeon), summing to 4.0 min.", "r²SCAN single point, 2 runs (12 atoms, 192 k-points, spin-polarised, light settings): 20 to 28 s each on 16 vCPUs (Intel Xeon).", "r²SCAN relaxation (6 atoms, 384 k-points, 6 steps): 25 s on 4 vCPUs (Intel Xeon).", "r²SCAN relaxation (6 atoms, 864 k-points, 5 steps): 13 s on 16 vCPUs (Intel Xeon).", "r²SCAN single point with band energies (6 atoms, 384 k-points, bands at 342 k-points): 10 s on 16 vCPUs (Intel Xeon).", "Together these used 37 vCPU-minutes."]}}